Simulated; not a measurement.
{"formula": "BaTe2", "space_group": "I4/mcm", "property": "Bader charges", "method": {"name": "r²SCAN+rVV10, with Bader's analysis of the density", "program": "our DFT code", "known_error": "In our tests on over 100 crystals, our DFT code's and VASP's mean charges of an element differed by 0.01 e in the median, and by about 0.3 e at most, in perchlorates, where our DFT code's match a calculation with all the electrons."}, "notes": ["A Bader charge is not an oxidation state: in a salt it's usually smaller, and in an alloy it also counts how the atoms share the space.", "Our own script averages the atoms' charges, and gives any maximum of the density on a bond between two like atoms of a non-metal or metalloid to those atoms.", "The values leave out spin–orbit coupling.", "The remaining notes are on the crystal's structure and ground state.", "Without spin–orbit coupling, a narrow gap in r²SCAN+rVV10 of a compound of Sb, Te, Hg or Tl can be too wide as well as too narrow."], "caution": "The crystal's structure or ground state is in some doubt; see the notes after the results.", "structure": {"cell": {"a": 7.204, "c": 8.925}, "sites": [["Ba", "4a", 0, 0, 0.25], ["Te", "8h", 0.1368, 0.6368, 0]], "relaxed_in": "r²SCAN+rVV10", "starting_structure": "a calculated one from the Materials Project"}, "values": {"mean_charges_e": {"Ba": 1.39, "Te": -0.7}, "mean_basin_volumes_Å3": {"Ba": 28.5, "Te": 43.6}}, "ground_state": {"method": "r²SCAN+rVV10", "program": "our DFT code", "energy_above_hull_meV_per_atom": 0, "magnetic_order": "none"}, "notes_on_the_results": {"notes": ["The remaining notes are on the crystal's structure and ground state.", "Learned potentials relaxed some other structures of this formula and put them higher, and DFT didn't calculate them, so one may still be lower."]}, "run_times": {"this_property": ["Our DFT code, r²SCAN+rVV10 single point with Bader charges (6 atoms, 192 k-points): 9 s on 4 vCPUs (AMD EPYC)."]}}